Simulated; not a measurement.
{"formula": "Sr2CuO2(CO3)", "space_group": "I4/m", "property": "magnetic ground state among collinear orders", "method": {"name": "r²SCAN+U (U = 3 eV on Cu)", "program": "dft", "known_error": "It can choose the wrong order, or give one to a crystal that really has none, and on three antiferromagnets of divalent Cu in our tests, r²SCAN with a U made the strongest coupling 1.3 to 1.9 times the measured one. Its competing phases and elements may have used one too. Put on one zero, their energies agreed within 0.13 meV per atom in nine of ten, but about one magnetic run in fifty ended in another state."}, "notes": ["The moments are spins alone, and a site's is that within a sphere whose radius is about 0.4 of its atom's shortest bond.", "In our tests on ten oxides and oxychlorides of divalent Cu, the gap in r²SCAN with a U missed measured ones by 0.4 eV on average, and was from 1.0 too narrow to 0.4 too wide."], "caution": "Some of these results are doubtful; see the notes after them.", "values": {"magnetic_order": "antiferromagnetic", "kind_of_order_is_decided_in_this_method": true, "net_moment_μB_per_formula_unit": 0.0, "site_moments_μB": {"Cu": [0.58, -0.58]}, "list_of_orders": [{"order": "spins opposed in all of the Cu–Cu pairs at 3.90 Å and all at 7.50 Å", "energy_meV_per_magnetic_atom": -175}, {"order": "the ground state's order (spins opposed in all of the Cu–Cu pairs at 3.90 Å and none at 7.50 Å)", "energy_meV_per_magnetic_atom": -175}, {"order": "spins opposed in 3/4 of the Cu–Cu pairs at 3.90 Å and half at 7.50 Å", "energy_meV_per_magnetic_atom": -134}, {"order": "spins opposed in half of the Cu–Cu pairs at 3.90 Å and half at 7.50 Å", "energy_meV_per_magnetic_atom": -88}, {"order": "parallel spins (0.4 μB on Cu)", "energy_meV_per_magnetic_atom": 0}]}, "structure": {"cell": {"a": 7.809, "c": 14.99}, "sites": [["Sr", "4e", 0, 0, 0.1285], ["Sr", "4e", 0, 0, 0.3518], ["Sr", "8g", 0, 0.5, 0.1358], ["Cu", "8f", 0.25, 0.25, 0.25], ["C", "8h", 0.2444, 0.2642, 0], ["O", "8h", 0.0785, 0.2659, 0], ["O", "16i", 0.0001, 0.2499, 0.2396], ["O", "16i", 0.1748, 0.2366, 0.4255]], "relaxed_in": "r²SCAN+U (U = 3 eV on Cu)", "starting_structure": "a calculated one from the Materials Project"}, "ground_state": {"method": "r²SCAN+U", "program": "dft", "energy_above_hull_meV_per_atom": 19}, "notes_on_the_results": {"notes": ["By their coarse meshes of k-points, the list's energies can be several meV off.", "The crystal's relaxation began in space group I-4 with 36 atoms in the primitive cell, and ended within 0.03 Å of the higher symmetry of space group I4/m.", "Spins are opposed in all of the Cu–Cu pairs at 3.90 Å and in none at 5.52 Å. The spins form alternating (110) layers, 2.8 Å apart. The pairs that O bridges at over 140° are Cu–O–Cu at 3.90 Å (171°), all opposed.", "No state is clearly lower than this one, of those found from 12 collinear starts. The list's distances and energies, per Cu, are from rougher runs with fewer k-points, on the structure relaxed from parallel spins. With the two compared states relaxed and with the full k-points, this state lies 173 meV per Cu below parallel spins. The list leaves out further states, from −81 up. In the list, the state at 0 is a metal.", "The electrons with a U may settle in several states, and this is the lowest that a search found in this cell."]}}